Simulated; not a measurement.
{"formula": "Mg3Ni2Ge3", "space_group": "Cmcm", "property": "optical response and colour of a metal", "method": {"name": "r²SCAN", "program": "dft", "known_error": "In our tests on 21 metals, its reflectance near 633 nm missed the measured one by 4 percentage points in the median, but by 19 to 28 in copper, TiN and AuAl₂, and in an earlier test by 38 in VN."}, "notes": ["The spectrum is that of independent particles, without local fields or spin–orbit coupling. The free electrons' damping isn't calculated, but taken as 0.1 eV. The transitions between bands are smeared by 0.1 eV, and their lifetimes, which would smooth peaks and dips, are left out.", "A reflectance is a flat surface's at normal incidence, and the colour is that of its mirror reflection in daylight. They and ε are means over polarisations. The film is free-standing and has that mean ε, and the sunlight is AM1.5G. The sphere is far smaller than the wavelength, and a value for a range is a mean over photon energy. The dip is the lowest clear local minimum from 390 to 750 nm, and its place is only rough.", "The lowest plasmon is taken as the first energy at which ε₁ rises through zero with an ε₂ under 2, or under 5 if that zero is sharp. The strongest peak of energy loss can lie far higher. Over 8 eV ε₁ often grazes zero, so the plasmon can be many eV wide, and another zero could have counted. Its energy hasn't been tested against measurement."], "values": {"unscreened_plasma_energy_of_free_electrons_eV": 4.65, "least_unscreened_plasma_energy_over_polarisations_eV": 4.03, "polarisation_of_plasmon_and_onset": "along a", "lowest_plasmon_eV": 15.92, "interband_onset_eV": null, "reflectance_percent": {"450 nm": 47, "550 nm": 49, "633 nm": 57, "650 nm": 57}, "permittivity_at_633_nm": {"ε1": -3.1, "ε2": 18}, "dip_in_reflectance": {"wavelength_nm": 490, "reflectance_percent": 46}, "interband_ε2": {"0.5 eV": 64, "0.75 eV": 50, "1 eV": 34, "1.25 eV": 22, "1.5 eV": 20, "2 eV": 17, "3 eV": 17, "5 eV": 8.1}, "plasmonic_quality_−ε1/ε2_at_633_nm": 0.17, "colour_CIELAB": {"L*": 76, "a*": 5, "b*": 3, "C*": 6}, "sunlight_absorbed_by_an_opaque_piece_percent": 40, "daylight_through_a_10_nm_film_percent": 29, "width_of_hyperbolic_range_eV": 0.0, "absorption_of_a_small_sphere_in_water_um2_per_um3": {"400 to 700 nm": 16, "700 to 1350 nm": 5.5}, "mean_interband_ε2_from_800_to_2500_nm": 36}, "structure": {"cell": {"a": 4.052, "b": 9.652, "c": 13.172}, "sites": [["Mg", "4c", 0, 0.1379, 0.25], ["Mg", "8f", 0, 0.4225, 0.1154], ["Ni", "8f", 0, 0.2892, 0.5995], ["Ge", "4c", 0, 0.8449, 0.25], ["Ge", "8f", 0, 0.1245, 0.0382]], "relaxed_in": "r²SCAN", "starting_structure": "a calculated one from the Alexandria database"}, "ground_state": {"method": "r²SCAN", "program": "dft", "energy_above_hull_meV_per_atom": 26, "magnetic_order": "none"}, "notes_on_the_results": {"notes": ["The free electrons' plasma energy is 4.65 eV (5.7 along a, 4.0 along b and 4.1 along c). The plasmon is given for light polarised along a, where the crystal conducts best. That polarisation's ε₁ first rises through zero at 2.27 eV, but with an ε₂ of 9.3 that is too damped to count as a plasmon. The lowest zero that is sharp, or has little loss, is the plasmon at 15.92 eV.", "Up to 8 eV, the mean ε₂ of the transitions between bands has a local peak of 17 at 3.0 eV. For light polarised along a, the ε₂ of the transitions between bands is already over 1 at 0.3 eV, the lowest energy that is looked at, so no onset is given. A clear window, in which it stays under 1 just above the plasmon, is looked for only where the plasmon lies under 5 eV.", "At 633 nm, by axis, ε is −4.8 + 12i along a, 2.9 + 23i along b and −7.3 + 19i along c. Depending on the polarisation, it reflects 55% along a, 54% along b and 61% along c, a contrast of 8 points by the unrounded values.", "The absorption of a small sphere of it in water has no strong, clear peak between 0.5 and 5 eV, but rises to 68 μm² per μm³ by 5 eV. The sphere's plasmon needs ε₁ near −3.5 and a small ε₂.", "From 1.32 eV to 3.15 eV, ε₁ is negative for one polarisation and positive for another. But to count as hyperbolic it has to be larger in size than ε₂ in both, and no such range is 0.05 eV wide. Within that stretch it comes nearest at 1.84 eV, where ε is −6.1 + 12i along a, 5.6 + 21i along b and −9.0 + 23i along c."]}, "run_times": {"this_property": ["r²SCAN single point with independent-particle optics (16 atoms, 288 k-points, 144-point k-mesh for the optics, 209 bands, k·p interpolation between the k-points): 53 s on 16 vCPUs (AMD EPYC)."]}}